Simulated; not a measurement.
{"formula": "Li5PuO5", "space_group": "C2/m", "property": "magnetic ordering temperature, exchange couplings and magnons", "method": {"name": "r²SCAN+U (U = 1 eV on Pu) fit to collinear orders' energies, with a classical Monte Carlo", "program": "The DFT code and UppASD 6.0.2", "known_error": "Our tests had too few crystals with such spins to give its error."}, "notes": ["The couplings are from the energies of collinear orders, with the relaxed crystal held. 10 runs were made, in cells of up to 22 atoms. The k-meshes have 36 to 48 points.", "The Curie–Weiss temperature is much rougher than an ordering temperature, and can have the wrong sign where couplings compete.", "With the same couplings, quantum spins S would have mean-field and Curie–Weiss temperatures (S + 1)/S times as large as these classical ones.", "With a U the couplings and magnons may still be too strong. Classical spins order too low, which can hide that in the temperature.", "The remaining notes are on the crystal's structure and ground state.", "r²SCAN+U can choose the wrong magnetic order, or give one to a crystal that really has none."], "caution": "Some of these results are doubtful; see the notes after them.", "structure": {"cell": {"a": 9.925, "b": 4.321, "c": 6.008, "beta": 111.01}, "sites": [["Li", "2a", 0, 0, 0], ["Li", "4i", 0.2859, 0, 0.159], ["Li", "4i", 0.313, 0, 0.6382], ["Pu", "2c", 0, 0, 0.5], ["O", "2d", 0, 0.5, 0.5], ["O", "4i", 0.149, 0, 0.3183], ["O", "4i", 0.1707, 0, 0.824]], "relaxed_in": "r²SCAN+U (U = 1 eV on Pu)", "starting_structure": "a calculated one from the Alexandria database"}, "values": {"neel_temperature_K": null}, "ground_state": {"method": "r²SCAN+U", "program": "dft", "energy_above_hull_meV_per_atom": 18, "magnetic_order": "antiferromagnetic"}, "notes_on_the_results": {"notes": ["Because of the f moments of Pu, none of the figures below is given as a value.", "They are fitted to E = −Σ J e·e over pairs of unit vectors, so a positive J favours parallel spins. There are 5 couplings, out to 7.4 Å, which take in those of longer bonds. They have as many terms as there are energies, so nothing tests the fit. The spins are Pu 3.0 μB, by the orders' net moments. Spin–orbit coupling is left out, and the functional describes the f moments of Pu badly, so what follows may be far from the truth.", "The chief couplings in meV, each with the first atom's number of such neighbours and how their spins lie: Pu–Pu −6.71 (2 at 4.32 Å, opposed), +0.02 (4 at 5.41 Å, half opposed), +0.05 (2 at 6.01 Å, parallel), +0.10 (4 at 6.63 Å, half opposed), 0.00 (4 at 7.40 Å, opposed).", "All of one atom's couplings add up to: Pu +13.5 meV. In such a sum each counts as positive where it favours this order. In the model, parallel spins lie 13 meV per spin above this order, with the structure held.", "In the model this order is stable against every small turn, so no spiral, canting or other order lies lower.", "In a classical Monte Carlo (UppASD) it orders at 4.7 K, against 52 K in mean field. Its couplings of over a twentieth of the strongest join the spins only into chains. The Monte Carlo's figure then rests on what little holds the order together, and on the shape of the sample that was simulated, so it isn't given as a value. Whether and where the real crystal orders would also depend on quantum fluctuations and on the anisotropy, which is left out. The Curie–Weiss temperature is −50 K for these classical spins.", "Magnons, by UppASD's linear spin-wave theory without anisotropy: their band is 9.2 meV wide, and long waves travel at 5.8 km/s in the fastest direction. The long waves' speed in the slowest direction couldn't be settled.", "The remaining notes are on the crystal's structure and ground state.", "The ground state's moments on plutonium are the spins alone, without the orbital moments that spin–orbit coupling brings. The real moments on plutonium, and their order, may be quite different, or they may vanish."]}, "run_times": {"this_property": ["r²SCAN+U single point, 4 runs (22 atoms, spin-polarised): from 20 s (48 k-points) to 26 s (45 k-points) on 16 vCPUs (Intel Xeon), summing to 94 s.", "r²SCAN+U single point, 6 runs (22 atoms, 36 k-points, spin-polarised): 74 s to 1.7 min each on 4 vCPUs (Intel Xeon), summing to 9.2 min.", "UppASD, classical Heisenberg Monte Carlo temperature scan with the model's ground state and spin waves (2 spins and 16 couplings per cell, supercells of some thousands of spins): 25 s on 16 vCPUs (Intel Xeon).", "Together these used 68 vCPU-minutes."]}}